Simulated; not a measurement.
{"formula": "Sc6FeCu5", "space_group": "Immm", "property": "Bader charges", "method": {"name": "r²SCAN, with Bader's analysis of the density", "program": "our DFT code", "known_error": "In our tests on over 100 crystals, our DFT code's and VASP's mean charges of an element differed by 0.01 e in the median, and by about 0.3 e at most, in perchlorates, where our DFT code's match a calculation with all the electrons."}, "notes": ["A Bader charge is not an oxidation state: in a salt it's usually smaller, and in an alloy it also counts how the atoms share the space.", "Our own script averages the atoms' charges, and gives any maximum of the density on a bond between two like atoms of a non-metal or metalloid to those atoms.", "Electrons between the atoms, as in an electride, count as an atom's unless the density has a maximum there.", "The remaining notes are on the crystal's structure and ground state.", "r²SCAN puts the magnetic metals Cr, Fe and Co too low in energy beside many of their compounds, so one that has been made can seem unstable, most of all where that element is among its competing phases.", "r²SCAN can give a metal moments that are too large, or that the real one lacks, and can choose the wrong order."], "values": {"mean_charges_e": {"Sc": 1.47, "Fe": -1.55, "Cu": -1.45}, "mean_basin_volumes_Å3": {"Sc": 11.5, "Fe": 22.2, "Cu": 22.0}}, "structure": {"cell": {"a": 4.567, "b": 6.426, "c": 13.721}, "sites": [["Sc", "4g", 0, 0.2436, 0], ["Sc", "8l", 0, 0.2535, 0.3359], ["Fe", "2b", 0, 0.5, 0.5], ["Cu", "2c", 0.5, 0.5, 0], ["Cu", "4i", 0, 0, 0.165], ["Cu", "4j", 0.5, 0, 0.3329]], "relaxed_in": "r²SCAN", "starting_structure": "a calculated one from the Alexandria database"}, "ground_state": {"method": "r²SCAN", "program": "our DFT code", "energy_above_hull_meV_per_atom": 46, "magnetic_order": "antiferromagnetic"}, "run_times": {"this_property": ["Our DFT code, r²SCAN single point with Bader charges (24 atoms, 240 k-points, spin-polarised): 2.2 min on 16 vCPUs (AMD EPYC)."]}}